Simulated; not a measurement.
{"formula": "Fr2AgCoF6", "space_group": "Immm", "property": "electric field gradients and quadrupole couplings", "method": {"name": "r²SCAN+U (U = 2.3 eV on Co)", "program": "dft", "known_error": "In our tests on 74 crystals, none a known magnet or with a U, 83 quadrupole couplings lay typically 10% from the measured ones, but small ones can be far off, and in four salts with nearly degenerate d orbitals Fe's Mössbauer splittings were mostly 1.6 to 3 times too large."}, "notes": ["The gradients are for atoms at rest. Vzz is the tensor's principal value of largest size. A coupling is the size of eQVzz/h, for the isotope's tabulated quadrupole moment Q (Stone, IAEA, INDC(NDS)-0833, 2021). A site's number counts its element's sites in the structure's order.", "We haven't compared a gradient at Fr with measurement, so the known error doesn't cover it.", "The gradients are those of the magnetic state, whose order, uneven filling of the orbitals or slight distortion can give a site a gradient or an asymmetry that the structure's symmetry forbids. Where it makes a site's atoms differ, the largest is given. An NQR line leaves out the hyperfine field of that order, which would split it.", "The values leave out spin–orbit coupling.", "The remaining notes are on the crystal's structure and ground state.", "Nearly all the compounds of Fr from which the hull is built are copies of like elements' compounds, so a missing competing phase is likelier than usual.", "In our tests on five chlorides and bromides, the gap in r²SCAN with a U was up to 1.5 eV too narrow. We have tested no fluoride, whose gap may be several eV too narrow.", "r²SCAN+U can choose the wrong magnetic order, or give one to a crystal that really has none.", "With a U, an order of the d orbitals can distort a crystal far more than it really does."], "caution": "Some of these results are doubtful; see the notes after them.", "values": {"sites": {"Fr": {"Vzz_1e21_V_per_m2": -2.47, "asymmetry": 0.98}, "Ag": {"Vzz_1e21_V_per_m2": -4.28, "asymmetry": 0.18}, "Co": {"Vzz_1e21_V_per_m2": 21.9, "asymmetry": 0.18, "Vzz_axis": "along b", "isotope": "59Co", "quadrupole_coupling_size_MHz": 222, "highest_NQR_line_MHz": 47.5}, "F1": {"Vzz_1e21_V_per_m2": 10.9, "asymmetry": 0.2}, "F2": {"Vzz_1e21_V_per_m2": 9.98, "asymmetry": 0.12}}}, "structure": {"cell": {"a": 6.341, "b": 6.371, "c": 8.741}, "sites": [["Fr", "4i", 0, 0, 0.2516], ["Ag", "2b", 0, 0.5, 0.5], ["Co", "2d", 0.5, 0, 0.5], ["F", "4j", 0.5, 0, 0.2731], ["F", "8n", 0.2113, 0.2832, 0]], "relaxed_in": "r²SCAN+U (U = 2.3 eV on Co)", "starting_structure": "a guess, made by putting other elements into another crystal's structure, with its cell estimated from like compounds, by learned potentials and a fit to DFT's volumes"}, "ground_state": {"method": "r²SCAN+U", "program": "dft", "energy_above_hull_meV_per_atom": 0, "magnetic_order": "antiferromagnetic"}, "notes_on_the_results": {"notes": ["By Löwdin's projections, Co's d orbitals hold 6.73 electrons, and dxy + dx²−y² − (dxz + dyz)/2 − dz² is +0.76, with z along the axis of Vzz. These counts move charge from anions to cations, so they compare only between sites with like neighbours, and to about 0.03 electron. A positive imbalance makes Vzz more positive, but uneven p orbitals, which aren't counted, often outweigh it.", "Where the asymmetry is near 1, Vzz's sign and axis say little.", "The remaining notes are on the crystal's structure and ground state.", "The crystal's structure is within 0.1 Å of space group I4/mmm.", "The crystal's relaxation began in space group Fm-3m with 10 atoms in the primitive cell, and didn't keep that symmetry.", "The electrons with a U may settle in several states, and this is the lowest that a search found in this cell."]}, "run_times": {"this_property": ["r²SCAN+U single point with electric field gradients (20 atoms, 108 k-points, spin-polarised): 26 s on 16 vCPUs (Intel Xeon).", "r²SCAN+U single point (20 atoms, 108 k-points, spin-polarised): 26 s on 16 vCPUs (Intel Xeon).", "Together these used 14 vCPU-minutes."]}}